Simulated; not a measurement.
{"formula": "ScVF7", "space_group": "Cmcm", "property": "refractive index and optical absorption", "method": {"name": "r²SCAN+U by independent particles, moved to HSE06's gap, without excitons, local fields, phonons or spin–orbit coupling", "program": "dft", "known_error": "We have no test on magnets, and in our tests on 54 other crystals with direct gaps over 1.2 eV, it missed the refractive index measured below the gap by 3% on average."}, "notes": ["The onsets share the error of HSE06's gap. In our tests on 44 magnetic insulators of 3d metals, HSE06 missed the measured gap, mostly an edge of absorption, by 0.7 eV on average, and was usually too wide.", "The remaining notes are on the crystal's structure and ground state.", "In our tests on five chlorides and bromides, the gap in r²SCAN with a U was up to 1.5 eV too narrow. We have tested no fluoride, whose gap may be several eV too narrow.", "r²SCAN+U can choose the wrong magnetic order, or give one to a crystal that really has none.", "A U can give moments to a compound with one d electron that really has none, as it does the metal SrVO₃, and VO₂, whose ions really pair."], "caution": "Some of these results are doubtful; see the notes after them.", "values": {"refractive_index_at_long_wavelengths": 1.59, "electronic_permittivity": 2.54, "refractive_index_at_589_nm": 1.61, "refractive_index_at_589_nm_by_polarisation": {"along a": 1.57, "along b": 1.68, "along c": 1.59}, "birefringence_at_long_wavelengths": 0.101, "birefringence_at_589_nm": 0.11, "abbe_number": 43, "onset_of_direct_absorption_at_1_per_μm_eV": 5.58, "onset_above_band_gap_eV": 1.92, "onset_of_direct_absorption_at_10_per_μm_eV": 5.64, "direct_absorption_at_589_nm_per_μm": 0, "efficiency_of_an_ideal_solar_cell_0.5_μm_thick_by_direct_absorption_percent": 0.1}, "structure": {"cell": {"a": 5.653, "b": 15.289, "c": 5.296}, "sites": [["Sc", "4c", 0, 0.1009, 0.25], ["V", "4c", 0, 0.3652, 0.25], ["F", "4a", 0, 0, 0], ["F", "4c", 0, 0.2466, 0.25], ["F", "4c", 0, 0.4788, 0.25], ["F", "16h", 0.2359, 0.3624, 0.5007]], "relaxed_in": "r²SCAN+U (U = 1 eV on V)", "starting_structure": "a guess, made by putting other elements into another crystal's structure, and relaxing or resizing it with learned potentials"}, "ground_state": {"method": "r²SCAN+U", "program": "dft", "energy_above_hull_meV_per_atom": 0, "magnetic_order": "antiferromagnetic"}, "notes_on_the_results": {"notes": ["Every transition is moved up by 1.95 eV, which makes the least direct gap 3.66 eV, as in HSE06. That is also its band gap.", "The transition across r²SCAN+U's least direct gap is forbidden or nearly so: its Kane energy 2|p|²/m is under 0.01 eV. No transition at that point up to 3.0 eV higher has a mean Kane energy of 1 eV.", "Direct absorption that is under 1 per μm, but can still matter in a thick piece, begins at the least direct gap of 3.66 eV.", "Some polarisation reaches 1 per μm at 5.56 eV, and at 5.88 eV all of them do, a spread of 0.32 eV. By axis, it is first reached at 5.58 eV along a, 5.88 eV along b and 5.57 eV along c. In between, the strongest absorption falls back to 1.2 per μm, at 5.76 eV.", "Up to 11 eV, the mean ε₂, smoothed by 0.1 eV, has peaks of 2.2 at 6.7 eV and 2.4 at 9.4 eV.", "The shift exceeds the gap that it corrects, so the strength of the absorption near the edge is uncertain. Where that absorption is strong, the index is uncertain too, even at long wavelengths. In a magnet one shift for all transitions is crude, and those within an ion's own shell, which colour many such crystals, are missing.", "The remaining notes are on the crystal's structure and ground state.", "The crystal's relaxation began in space group P2_1/m with 18 atoms in the primitive cell, and ended within 0.03 Å of the higher symmetry of space group Cmcm."]}, "run_times": {"this_property": ["HSE06 single point with band energies (36 atoms, 18 k-points, bands at 11 k-points, spin-polarised): 2.6 min on 16 vCPUs (AMD EPYC).", "r²SCAN+U single point with independent-particle optics (36 atoms, 105 k-points, 287 bands, k·p interpolation between the k-points, spin-polarised): 4.7 min on 16 vCPUs (AMD EPYC).", "r²SCAN+U single point with independent-particle optics (36 atoms, 105 k-points, 1 k-point for the optics, 90 empty bands, spin-polarised): 93 s on 16 vCPUs (AMD EPYC).", "Together these used 2.3 vCPU-hours."]}}